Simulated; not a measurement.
{"formula": "CsLiAgCl3", "space_group": "Cmcm", "property": "spin–orbit splittings at the band edges", "method": {"name": "r²SCAN with spin–orbit coupling", "program": "dft", "known_error": "In our tests on 11 semiconductors with no atom heavier than tellurium, r²SCAN's split-off energies were typically 5% under the measured ones (in Carrier and Wei, arXiv:cond-mat/0403409), while its gaps are usually too narrow, and its spin splittings have had only one test against measurement (Sakano et al., arXiv:1205.3005)."}, "notes": ["The bands, and so the gap, were made self-consistent with spin–orbit coupling, with no atom moved.", "The crystal has an inversion, which with time reversal keeps every level twofold, so no band's spins are split.", "The remaining notes are on the crystal's structure and ground state.", "r²SCAN+rVV10 puts Cu's and Ag's filled d levels too high, so such a compound's gap is typically 1 to 2 eV too narrow, and can close."], "structure": {"cell": {"a": 7.068, "b": 12.524, "c": 7.02}, "sites": [["Cs", "4c", 0, 0.2396, 0.25], ["Li", "4c", 0, 0.5486, 0.25], ["Ag", "4c", 0, 0.9375, 0.25], ["Cl", "4c", 0, 0.734, 0.25], ["Cl", "8e", 0.2631, 0, 0]], "relaxed_in": "r²SCAN+rVV10", "starting_structure": "a calculated one from the Alexandria database"}, "values": {"r²SCAN_gap_without_the_coupling_eV": 3.43, "r²SCAN_gap_with_the_coupling_eV": 3.41, "valence_top_at": "Γ", "conduction_bottom_at": "Γ", "valence_spin_splitting_meV": 0, "valence_spin_splitting_coefficient_α_eV_Å": 0, "conduction_spin_splitting_meV": 0, "conduction_spin_splitting_coefficient_α_eV_Å": 0}, "ground_state": {"method": "r²SCAN+rVV10", "program": "dft", "energy_above_hull_meV_per_atom": 23, "magnetic_order": "none"}, "notes_on_the_results": {"notes": ["Without the coupling, neither edge is a threefold level that lies clear of the other bands, so no split-off energy is given."]}, "run_times": {"this_property": ["r²SCAN single point, 2 runs (12 atoms): 5 s (36 k-points) and 21 s (128 k-points) on 4 vCPUs.", "r²SCAN single point with band energies, 2 runs (12 atoms, 36 k-points): 9 s (bands at 55 k-points) and 11 s (bands at 4 k-points) on 4 vCPUs.", "r²SCAN+SOC single point with band energies (12 atoms, 36 k-points, with a search for the band edges over many further k-points): 17 s on 16 vCPUs (Intel Xeon).", "Together these used 7.6 vCPU-minutes."]}}